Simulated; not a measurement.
{"formula": "ZnInGaTe3S", "space_group": "P1", "property": "surface energy and band edges", "of": {"face": "(0 1 -1)", "terminations": ["Te, with In at 0.65 Å beneath it as cut", "S, with Zn at 0.50 Å beneath it as cut"]}, "method": {"name": "r²SCAN+rVV10 on a slab", "program": "dft"}, "notes": ["The cut breaks 2.6 In–S (2.52 Å) and 2.6 Zn–Te (2.64 Å) bonds per nm², for the two new faces together.", "The slab's two sides differ, so its energy and stress are their means, and any pair of numbers is in the order of the terminations.", "The slab is bare and stoichiometric. A learned potential (PET-OMat) chose its cut.", "The values leave out spin–orbit coupling.", "The remaining notes are on the crystal's structure and ground state.", "The gap in r²SCAN+rVV10 is typically 20 to 30% too narrow, by our tests.", "With spin–orbit coupling a gap in r²SCAN+rVV10 is usually too narrow, so it needn't be nearer the real one than the gap without."], "caution": "Some of these results are doubtful; see the notes after them.", "structure": {"cell": {"a": 5.995, "b": 6.001, "c": 7.109, "alpha": 113.42, "beta": 114.85, "gamma": 91.76}, "sites": [["Zn", "1a", 0, 0, 0], ["In", "1a", 0.4643, 0.4659, 0.9935], ["Ga", "1a", 0.6971, 0.2379, 0.473], ["Te", "1a", 0.0894, 0.6189, 0.7099], ["Te", "1a", 0.581, 0.062, 0.7119], ["Te", "1a", 0.8795, 0.8778, 0.2706], ["S", "1a", 0.3517, 0.3422, 0.2478]], "relaxed_in": "r²SCAN+rVV10", "starting_structure": "a calculated one from the Open Quantum Materials Database", "slab": {"atoms": 28, "thickness_A": 21.2, "surface_cell": {"a": 6.0, "b": 7.11, "gamma": 113.4}}}, "values": {"mean_surface_energy_J_per_m2": null, "ionisation_energy_eV": null, "electron_affinity_eV": null}, "ground_state": {"method": "r²SCAN+rVV10", "program": "dft", "energy_above_hull_meV_per_atom": 39, "magnetic_order": "none"}, "notes_on_the_results": {"notes": ["As cut, the slab has an electric field inside, from a polar cut or from charge that passes between its sides, and it wasn't relaxed. Another termination of this face needn't have one. Such a field tilts a slab's levels, and makes its energy depend on its thickness. So its figures are unreliable, and none is given as a value."], "on_the_method": {"known_error": "None applies, since it gives no value."}}, "run_times": {"this_property": ["The learned potential PET-OMat, first guess at the structure, which DFT may not use (7 atoms): 13 s on 4 vCPUs (Intel Xeon).", "The learned potential PET-OMat, screening and relaxations of candidate slabs, 6 runs (at most 128 atoms): from 55 s (1 face) to 3.3 min (13 faces) on 16 vCPUs (AMD EPYC), summing to 9.3 min.", "r²SCAN+rVV10 single point, 36 runs: from 8 s (14 atoms, 40 k-points) to 3.8 min (56 atoms, 50 k-points, cell with vacuum) on 16 vCPUs (AMD EPYC), summing to 38 min.", "r²SCAN+rVV10 single point, 5 runs (7 atoms): from 10 s to 15 s (both of those: 60 k-points) on 4 vCPUs, summing to 61 s.", "r²SCAN+rVV10 relaxation in a fixed cell, 2 runs (6 k-points, cell with vacuum): 52 s (42 atoms, 7 steps) and 1.7 min (56 atoms, 9 steps) on 16 vCPUs (AMD EPYC).", "r²SCAN+rVV10 single point with band energies (56 atoms, 8 k-points, bands at 17 k-points, cell with vacuum): 1.9 min on 16 vCPUs (AMD EPYC).", "r²SCAN+rVV10 single point with band energies, 2 runs (7 atoms, bands at 1 k-point): 12 s (45 k-points) and 21 s (100 k-points) on 4 vCPUs (AMD EPYC).", "HSE06 single point with band energies (7 atoms, 100 k-points, bands at 4 k-points): 26 s on 16 vCPUs (AMD EPYC).", "HSE06 single point (42 atoms, 4 k-points, cell with vacuum): 1.9 min on 16 vCPUs (AMD EPYC).", "Together these used 15 vCPU-hours.", "These runs were for 11 cuts of its faces together."]}}